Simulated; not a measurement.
{"formula": "W2Pd9Cu", "space_group": "P4/mmm", "property": "magnetic ground state among collinear orders", "method": {"name": "r²SCAN", "program": "dft", "known_error": "On metals with no moment on V to Ni or in an f shell in our tests, it told rightly whether a magnet has a net moment or is an antiferromagnet in 4 of 7, gave moments to 7 of 18 that have no magnetic order, and made weak magnets' moments several times too large. Its competing phases and elements may have used any of our builds. Put on one zero, their energies agreed within 0.13 meV per atom in nine of ten, but about one magnetic run in fifty ended in another state."}, "notes": ["The moments are spins alone, and a site's is that within a sphere whose radius is about 0.4 of its atom's shortest bond.", "A label such as Pd2 counts that element's sites, in the structure's order.", "The values with spin–orbit coupling rest on a further run, with no atom moved and the spins started along c. All the others leave it out."], "caution": "Some of these results are doubtful; see the notes after them.", "values": {"magnetic_order": "antiferromagnetic", "kind_of_order_is_decided_in_this_method": false, "net_moment_μB_per_formula_unit": 0.0, "site_moments_μB": {"W": [0.36, -0.36], "Pd2": [0.04, -0.04]}, "with_spin_orbit": {"sizes_of_spin_moments_μB": {"W": 0.0}}, "without_it_on_the_same_k_points": {"sizes_of_spin_moments_μB": {"W": 0.37}}, "list_of_orders": [{"order": "the ground state's order (spins opposed in none of the W–W pairs at 3.89 Å, none at 4.15 Å and all at 7.52 Å)", "energy_meV_per_magnetic_atom": -0.4}, {"order": "parallel spins", "energy_meV_per_magnetic_atom": 0}, {"order": "spins opposed in all of the W–W pairs at 3.89 Å, all at 4.15 Å and none at 7.52 Å", "energy_meV_per_magnetic_atom": 1.2}, {"order": "spins opposed in all of the W–W pairs at 3.89 Å, all at 4.15 Å and all at 7.52 Å", "energy_meV_per_magnetic_atom": 1.4}]}, "structure": {"cell": {"a": 3.885, "c": 11.669}, "sites": [["W", "2g", 0, 0, 0.3224], ["Pd", "1c", 0.5, 0.5, 0], ["Pd", "2e", 0, 0.5, 0.5], ["Pd", "2h", 0.5, 0.5, 0.3361], ["Pd", "4i", 0, 0.5, 0.1688], ["Cu", "1a", 0, 0, 0]], "relaxed_in": "r²SCAN", "starting_structure": "a calculated one from the Alexandria database"}, "ground_state": {"method": "r²SCAN", "program": "dft", "energy_above_hull_meV_per_atom": 94}, "notes_on_the_results": {"notes": ["By their coarse meshes of k-points, the list's energies can be several meV off.", "The magnetic order is undecided, since the lowest states are too close to rank with confidence. One of them has a net moment of 1.0 μB per formula unit, and the values are for another. Spins are parallel out to 6.88 Å, and opposed in all of the W–W pairs at 7.52 Å and in none at 7.77 Å. The spins form (001) layers 4.2 to 7.5 Å apart, two up and two down. DFT often gives a metal weak moments that the real one lacks, so this one's may not be real.", "This is the lowest state found from 13 collinear starts. The list's distances and energies, per W, are from rougher runs with fewer k-points, on the structure relaxed from parallel spins. With the full k-points, and relaxed only where that promised a gain, this state lies 0.4 meV per W below parallel spins. Relaxing this order promised next to no gain, so its structure is the one to which the parallel start relaxed. The list leaves out further states, from +3.1 up.", "Spin–orbit coupling takes the ground state's density of states at the Fermi level from 0.62 to 0.76 per eV per atom.", "The moments vanish in a run with spin–orbit coupling, so the magnetic order that is given may exist only without it."]}}